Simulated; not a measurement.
{"film": "amorphous In–Ga oxide (In:Ga = 2:1)", "defect": "one added H", "method": "Plane-wave PAW DFT in VASP 6.6.1, with the potentials In_d, Ga_d_GW, Zn, O and H, at 450 eV, in a periodic amorphous cell of about 72 metal atoms, made self-consistent at the one k-point (¼, ¼, ¼). Each run begins with a rough one in PBEsol, which in a charged cell gives a BRMIX warning, as it starts from neutral atoms. Every run is a single point at a structure that r²SCAN relaxed in our DFT code, in a cell that a learned potential had quenched. A defect's structure is a minimum from a search about one site. It needn't be the lowest there, nor its charge the stable one. The cell has one defect for about 100 O, and a uniform background cancels any charge. Its O are matched to the perfect film's by the least movement, which also names any vacant site, and a distance from the defect is from the nearest of that site and its H. r²SCAN and LAK are meta-GGAs, and HSE06 is a screened hybrid. A shift is a core electron's binding energy, as XPS sees it, less its element's mean in the perfect cell. An initial-state shift has no hole, and is that of the depth of r²SCAN's 1s level, for the metals too. A shift with the hole comes from the cost in total energy of taking an electron from one atom's O 1s, In 3d, Ga 2p or Zn 2p shell and out of the cell, while the valence electrons relax, without spin, and the atoms and the other core electrons are held. That cost less the 1s level's depth is set against its mean over eight O, or two atoms of that metal, drawn at random from the perfect cell, and the difference is added to the initial-state shift. A defect's cell is aligned with the perfect one on the levels of the half of the atoms that lie furthest from the defect. The atoms described are any hydroxyl's O, the nearest metal to any H on metal and, where electrons are trapped, the nearby metal or pair of metals whose spheres gain most s electrons in r²SCAN. Beside an H, those must also match the metals that hold the electrons in our DFT code. If that leaves no O or no metal, the most changed one is added, which is that within 4 Å whose 1s level the defect moves most, up or down. In, Ga and Zn count as bonded to O within 2.65, 2.35 and 2.5 Å, and to H within 2.45, 2.2 and 2.25, and H to O within 1.3.", "film's_making": "The film is modelled by 8 cubic, periodic and stoichiometric cells of 180 atoms, with no surface and no hydrogen of their own. A learned potential cooled each from a melt, at 10 K/ps from 1,900 to 700 K, at no pressure. r²SCAN relaxed the cells to zero pressure, though a cube keeps a shear stress of about 1 GPa, and aged them: it put a vacancy (neutral, and +2) or a proton at each O, or a hydride beside each metal atom, relaxed, undid that and relaxed again, and kept any form that was over 0.04 eV lower with no O–O or metal–metal bond. A wider search can still find lower ones. A sputtered or ALD film isn't made so, and its structure may differ.", "known_errors": "An initial-state shift can have the wrong sign beside a defect: in our first 450 or so defects, r²SCAN's hole added 0.4 to 1.0 eV at a hydroxyl, and took 0.3 to 1.0 eV from a metal with trapped electrons, 0.2 ± 0.1 from a hydride's metal and 0.1 ± 0.2 from an O beside a vacancy. Beside a charged defect that was alone, with no free carriers, the shifts would be roughly 0.2 eV higher for each positive charge and lower for each negative one, which can be 100% of them, and that isn't added. The few drawn atoms leave the zero of the shifts with a hole unsure by about 0.04 eV, or 8% of a shift of 0.5 eV. In five defects' cells, a cutoff of 600 eV or four k-points moved r²SCAN's shifts by at most 0.01 eV, or 2% of their mean size. Between gases, such shifts were within about 5% of those of PySCF with all electrons, though each metal had only two or three gases. No larger cell was tried, and no second code has repeated a film.", "lab_check": "Against hydroxyls' measured O 1s shifts in eight crystalline hydroxides and oxyhydroxides, r²SCAN's were 14% (0.16 eV) off on average, mostly too small, which passes our bar of 25%. LAK's and HSE06's were 12% off. In amorphous InGaZnO₄, ZnGa₂O₄ and ZnAl₂O₄, seven separations of O 1s from a metal's line, less the same in that metal's own oxide, were 92% (0.23 eV) off in r²SCAN, which misses that bar, though the sources themselves scatter by 0.1 to 0.3 eV. The shifts of metal–metal bonds in GaSe and InSe had the right sign and were 33% too small, but are too few for a test. No shift at a vacancy or a hydride was checked.", "series": "XPS shifts: added H atoms in amorphous In–Ga oxide (In:Ga = 2:1)", "cell": {"name": "cell 7, site 161", "atoms_with_no_defect": "In48 Ga24 O108", "side_Å": 13.21, "film's_density_g/cm³": 6.44}, "charge": "−1", "hydrogen_is": "H on metal", "atoms_within_4_Å_of_the_defect_or_described_below,_by_their_numbers_in_this_cell,_xyz_in_Å": "H 180: 0.00 0.00 0.00; In 26: -1.23 1.21 -0.22; O 90: 1.94 1.18 1.11; O 146: 2.15 -1.01 -0.94; In 14: 2.25 -0.90 1.16; O 161: -1.23 -2.48 0.01; O 92: -2.07 0.41 1.78; O 167: -2.49 -0.03 -1.46; In 38: -1.33 -1.61 2.05; O 172: 0.75 -2.05 1.96; O 160: -0.23 2.67 -1.44; In 35: 0.69 -3.25 -0.10; O 117: -0.32 3.10 1.22; In 9: -2.03 -1.97 -1.84; Ga 55: 2.37 0.04 -2.43; Ga 64: 1.05 2.30 2.27; Ga 52: 3.00 2.11 -0.11; O 148: -3.12 2.20 -0.05; O 120: 3.04 1.66 -1.85; Ga 71: 0.48 3.96 -0.34", "about_this_form": ["This form came from a search for H on metal, which usually isn't the lowest at this charge: in r²SCAN a hydroxyl beside a metal–metal bond is often lower.", "The film doesn't go back once this defect is undone, so its changes include a lasting rearrangement."], "atoms": [{"line": "O 1s of atom 160", "is": "the most changed O within 4 Å", "neighbours_(and_how_many_O_each_metal_has)": "Ga at 1.84 Å (4 O), In at 2.12 Å (6 O), In at 2.15 Å (5 O)", "from_the_defect_Å": 3.04, "in_the_perfect_film": "Ga at 1.85 Å (4 O), In at 2.10 Å (6 O), In at 2.16 Å (6 O)", "moved_from_there_Å": 0.07, "initial-state_shift_in_r²SCAN_eV": -0.18, "of_which_the_change_from_the_perfect_film_eV": -0.44, "shift_with_the_hole_eV": {"r²SCAN": -0.03, "LAK": 0.0, "HSE06": -0.05}}, {"line": "In 3d of atom 26", "is": "the nearest metal to an H on metal", "neighbours": "O at 2.14, 2.15, 2.15, 2.32 and 2.55 Å; H at 1.74 Å; nearest metal Ga at 3.24 Å", "from_the_defect_Å": 1.74, "in_the_perfect_film": "O at 2.10, 2.12, 2.14, 2.17, 2.44 and 2.56 Å; nearest metal Ga at 3.14 Å", "moved_from_there_Å": 0.17, "initial-state_shift_in_r²SCAN_eV": -0.1, "of_which_the_change_from_the_perfect_film_eV": -0.69, "shift_with_the_hole_eV": {"r²SCAN": -0.23, "LAK": -0.24, "HSE06": -0.25}}], "other_atoms_within_4_Å": {"columns": "the atom (and its neighbours), its distance from the defect in Å, its initial-state shift in r²SCAN, and the change in that from the perfect film, in eV", "rows": ["O 90 (InGa2, was In2Ga2) 2.53 0.51 -0.35", "O 146 (In2Ga, was In3Ga) 2.55 -0.19 -0.17", "In 14 (5 O, was 6 O) 2.69 0.31 -0.06", "O 161 (In3) 2.76 -0.16 0.06", "O 92 (In3Ga) 2.77 0.25 -0.34", "O 167 (In3) 2.89 -0.22 -0.15", "In 38 (6 O) 2.93 0.09 0.05", "O 172 (In4) 2.93 0.26 0.20", "In 35 (5 O, was 6 O) 3.32 0.04 0.39", "O 117 (InGa3) 3.35 0.74 0.02", "In 9 (5 O, was 4 O) 3.37 0.03 -0.06", "Ga 55 (4 O) 3.39 0.12 -0.27", "Ga 64 (4 O) 3.40 0.25 -0.12", "Ga 52 (4 O) 3.67 -0.17 -0.37", "O 148 (In3) 3.82 0.06 -0.15", "O 120 (Ga3) 3.92 0.16 -0.30", "Ga 71 (4 O) 4.00 -0.14 -0.16"]}, "initial-state_shifts_in_r²SCAN_of_the_cell's_108_O": {"mean_change_from_the_perfect_film_of_the_10_within_4_Å_eV": -0.16, "greatest_eV": {"here": 0.83, "at_the_same_sites_in_the_perfect_film": 0.89}, "number_over_+0.8_eV": {"here": 1, "at_the_same_sites_in_the_perfect_film": 3}}, "rough_addition_to_the_shifts_beside_the_defect_if_it_were_alone,_with_no_background_or_free_carriers,_as_a_point_charge_in_the_film's_calculated_static_permittivity_eV": -0.17, "mean_seconds_for_one_hole_on_16_vCPUs,_with_the_last_two_starting_from_r²SCAN's_orbitals": {"the start in PBEsol": 301, "r²SCAN": 526, "LAK": 790, "HSE06": 2566}, "run_times": ["r²SCAN ground state, with core levels and field gradients, in VASP, 2 runs (180 to 181 atoms): 745 to 914 s each on 16 vCPUs (AMD EPYC).", "single points with a core hole in r²SCAN, then LAK, then HSE06, in VASP, 2 runs (181 atoms): 3,782 to 4,589 s each on 16 vCPUs (AMD EPYC, Intel Xeon).", "LAK ground state, with core levels and field gradients, in VASP (181 atoms): 876 s on 16 vCPUs (Intel Xeon).", "HSE06 ground state, with core levels and field gradients, in VASP (181 atoms): 3,096 s on 16 vCPUs (Intel Xeon)."]}